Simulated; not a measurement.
{"formula": "Hf2ZrSn", "space_group": "Cmcm", "property": "Mössbauer parameters", "of": {"nucleus": "119Sn"}, "method": {"name": "r²SCAN", "program": "dft", "known_error": "In our tests its isomer shifts missed 27 measured ones by 0.12 mm/s on average, and its splittings were typically a quarter off, and too large for tin(II)."}, "notes": ["The parameters are for atoms at rest. Velocities are for the γ ray of 23.87 keV. The splitting has the sign of eQVzz, for the excited level's tabulated quadrupole moment Q of −132 mb (Stone, IAEA, INDC(NDS)-0833, 2021).", "The isomer shift is against CaSnO₃ or SnO₂, from the density at the nucleus by a straight line that is fitted to the measured shifts of 27 sites. How well it ranks similar crystals hasn't been tested.", "Spin–orbit coupling is left out, which can move the gradients at and beside Hf and Sn. In our tests it moved some heavy elements' by next to nothing, and Bi's in Bi₂Se₃ by over half."], "structure": {"cell": {"a": 4.213, "b": 20.634, "c": 4.2}, "sites": [["Hf", "4c", 0, 0.0535, 0.25], ["Hf", "4c", 0, 0.4445, 0.25], ["Zr", "4c", 0, 0.6937, 0.25], ["Sn", "4c", 0, 0.836, 0.25]], "relaxed_in": "r²SCAN", "starting_structure": "a calculated one from the Alexandria database"}, "values": {"sites": {"Sn": {"isomer_shift_mm_per_s": 1.64, "quadrupole_splitting_mm_per_s": 0.32, "Vzz_1e21_V_per_m2": -3.84, "asymmetry": 0.17, "Vzz_axis": "along b (towards a neighbouring Zr)"}}}, "ground_state": {"method": "r²SCAN", "program": "dft", "energy_above_hull_meV_per_atom": 8, "magnetic_order": "none"}, "notes_on_the_results": {"notes": ["By Löwdin's projections, Sn's valence shell holds 1.34 s and 3.27 p electrons, of which the p orbital along the axis of Vzz holds 1.13 electrons, and the two across it 1.07 each on average. These counts move charge from anions to cations, so they compare only between sites with like neighbours, and to about 0.03 electron. In our tests an imbalance of under 0.2 electron followed the gradient poorly. In a few test crystals an s electron was worth about +3.6 mm/s of shift, and a p electron −0.4."]}, "run_times": {"this_property": ["r²SCAN single point with electric field gradients, 2 runs (8 atoms): 22 s (2,080 k-points) and 23 s (1,024 k-points) on 16 vCPUs (AMD EPYC).", "r²SCAN single point (8 atoms, 480 k-points): 40 s on 4 vCPUs (AMD EPYC).", "Together these used 15 vCPU-minutes."]}}